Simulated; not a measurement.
{"formula": "Fe2Pd8In", "space_group": "C2/m", "property": "magnetocrystalline anisotropy and orbital moments", "method": {"name": "r²SCAN with spin–orbit coupling, in the projected form, by second variation, summed by tetrahedra", "program": "dft", "known_error": "On 20 ferromagnetic metals in our tests, given their measured structures and orders, it had the measured easy direction for 16 and the anisotropy constant within a factor of two for 10, but another order can reverse its sign. r²SCAN has no unique form for spins that can tilt. On 60 random magnets with small cells, in the DFT code but with smearing, older PAW data and coarser k-meshes, the spin–orbit part in its multicollinear form, which we trust less, differed from the projected form's by a median of 21%, and had the other sign for 6. In the projected form, second variation came within 10% of self-consistent runs for 56 of the 58 of those that had both."}, "notes": ["The anisotropy field is 2K/M, the magnetic hardness is √(K/μ₀M²), and the bound on the energy product is for a coercivity as large as that field.", "The anisotropy is for 0 K, and includes the dipolar energy. We haven't tested the orbital moments against measurements.", "An element's sites are numbered as they come in the structure.", "The remaining notes are on the crystal's structure and ground state.", "r²SCAN puts the magnetic metals Cr, Fe and Co too low in energy beside many of their compounds, so one that has been made can seem unstable, most of all where that element is among its competing phases.", "r²SCAN can give a metal moments that are too large, or that the real one lacks, and can choose the wrong order."], "structure": {"cell": {"a": 13.893, "b": 3.984, "c": 6.201, "beta": 106.38}, "sites": [["Fe", "4i", 0.2768, 0, 0.3479], ["Pd", "4i", 0.1018, 0, 0.4677], ["Pd", "4i", 0.1821, 0, 0.921], ["Pd", "4i", 0.3506, 0, 0.7889], ["Pd", "4i", 0.4548, 0, 0.2728], ["In", "2a", 0, 0, 0]], "relaxed_in": "r²SCAN", "starting_structure": "a calculated one from the Alexandria database"}, "values": {"anisotropy_constant_MJ_per_m3": 0.72, "anisotropy_energy_meV_per_magnetic_atom": 0.37, "easy_axis": "b", "hard_axis": "[1 0 −0.03]", "direction_is_clear_of_the_k_point_error": true, "anisotropy_field_T": 3.1, "magnetic_hardness_parameter": 1.62, "bound_on_the_energy_product_kJ_per_m3": 68, "spin_magnetisation_T": 0.59, "orbital_moments_μB": {"spins along b": {"Fe": 0.055, "Pd1": 0.027, "Pd2": 0.022, "Pd3": 0.025, "Pd4": 0.018}, "spins along [0.13 0 1]": {"Fe": 0.061, "Pd1": 0.031, "Pd2": 0.023, "Pd3": 0.019, "Pd4": 0.015}}}, "ground_state": {"method": "r²SCAN", "program": "dft", "energy_above_hull_meV_per_atom": 21, "magnetic_order": "ferromagnetic"}, "notes_on_the_results": {"notes": ["Spin–orbit coupling is added to the collinear state by second variation. In r²SCAN the spin moments within atomic spheres are Fe 3.50, Pd1 0.24, Pd2 0.21, Pd3 0.22, Pd4 0.13 μB.", "The easiest direction is b. Spins along [0.13 0 1] cost 0.368 meV per magnetic atom more, and along [1 0 −0.03], the hardest, 0.568. The barrier between the first two is K = 0.72 MJ/m³, to within about 0.03 from the k-points and how they are summed.", "In meV per magnetic atom, the energy along [0.13 0 1] less that along b is made of +0.335 from spin–orbit coupling in second variation with smearing, +0.012 from removing the smearing and +0.021 from the dipolar fields between the atoms (without a sample's shape). Half the change in each element's spin–orbit energy is Fe −0.016, Pd +0.331, In +0.005. That splits what two elements cause together equally between them, and would add up to the first part if second order were exact.", "Orbital moments are means over a site's atoms, projected on orthogonalised (Löwdin) atomic orbitals, in second variation, and positive where parallel to the atom's spin.", "The dipolar part is summed over the spin density of the run without spin–orbit coupling. It leaves out each atom's field on itself, taking an atom to be all the points that lie nearest to it.", "In its projected form, r²SCAN sees the spin density only along the direction that is being tested, so a tilt of the spins away from that direction has no exchange field.", "The finest k-mesh has 2,160 points. The directions' energies are summed on it by tetrahedra, which have no smearing but converge more slowly with the k-mesh. The density, the spin and orbital moments and the elements' shares have a Gaussian smearing of 0.1 eV. The PAW data and the cutoff, of 561 eV, are the defaults of the DFT code."]}, "run_times": {"this_property": ["r²SCAN single point (11 atoms, 270 k-points, spin-polarised): 30 s on 8 vCPUs (Intel Xeon).", "NumPy and SciPy, dipolar sum over the spin density: 4 s on 8 vCPUs (Intel Xeon).", "r²SCAN single point with force-theorem magnetic anisotropy, continued from the converged state (11 atoms, 270 k-points, 2,160-point k-mesh for the non-self-consistent bands, spin-polarised): 5.0 min on 8 vCPUs (Intel Xeon).", "Together these used 44 vCPU-minutes."]}}